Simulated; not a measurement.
{"formula": "Rb2Pb2S3", "space_group": "C2/c", "property": "spin–orbit splittings at the band edges", "method": {"name": "r²SCAN with spin–orbit coupling", "program": "dft", "known_error": "In our tests on 11 semiconductors with no atom heavier than tellurium, r²SCAN's split-off energies were typically 5% under the measured ones (in Carrier and Wei, arXiv:cond-mat/0403409), while its gaps are usually too narrow, and its spin splittings have had only one test against measurement (Sakano et al., arXiv:1205.3005)."}, "notes": ["The bands, and so the gap, were made self-consistent with spin–orbit coupling, with no atom moved.", "The crystal has an inversion, which with time reversal keeps every level twofold, so no band's spins are split.", "Coordinates of k are in the reciprocal axes of the conventional cell."], "caution": "The crystal's structure or ground state is in some doubt; see the notes after the results.", "structure": {"cell": {"a": 11.861, "b": 10.932, "c": 7.557, "beta": 114.23}, "sites": [["Rb", "8f", 0.0874, 0.1856, 0.0363], ["Pb", "8f", 0.1618, 0.4204, 0.4801], ["S", "4e", 0, 0.5808, 0.25], ["S", "8f", 0.2041, 0.0767, 0.7515]], "relaxed_in": "r²SCAN+rVV10", "starting_structure": "a calculated one from the Open Quantum Materials Database"}, "values": {"r²SCAN_gap_without_the_coupling_eV": 1.96, "r²SCAN_gap_with_the_coupling_eV": 1.88, "valence_top_at": "Γ", "conduction_bottom_at": "zone-boundary point k = (0, 1, 0)", "valence_spin_splitting_meV": 0, "valence_spin_splitting_coefficient_α_eV_Å": 0, "conduction_spin_splitting_meV": 0, "conduction_spin_splitting_coefficient_α_eV_Å": 0}, "ground_state": {"method": "r²SCAN+rVV10", "program": "dft", "energy_above_hull_meV_per_atom": 0, "magnetic_order": "none"}, "notes_on_the_results": {"notes": ["Without the coupling, neither edge is a threefold level that lies clear of the other bands, so no split-off energy is given.", "The remaining notes are on the crystal's structure and ground state.", "Spin–orbit coupling narrows the gap in r²SCAN+rVV10 little, if at all. In our tests on such compounds of Pb, Bi or Po, that gap was typically 20 to 30% narrower than HSE06's, which may itself be too wide."]}, "run_times": {"this_property": ["r²SCAN single point (14 atoms, 24 k-points): 8 s on 4 vCPUs (AMD EPYC).", "r²SCAN single point (14 atoms, 100 k-points): 8 s on 16 vCPUs (AMD EPYC).", "r²SCAN single point with band energies (14 atoms, 24 k-points, bands at 68 k-points): 8 s on 16 vCPUs (AMD EPYC).", "r²SCAN single point with band energies, 2 runs (14 atoms, 24 k-points): 7 s (bands at 10 k-points) and 7 s (bands at 8 k-points) on 4 vCPUs (AMD EPYC).", "r²SCAN+SOC single point with band energies (14 atoms, 24 k-points, with a search for the band edges over many further k-points): 10 s on 16 vCPUs (AMD EPYC).", "Together these used 8.4 vCPU-minutes."]}}